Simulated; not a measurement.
{"formula": "C18H26CuN4O4S2", "space_group": "P-1", "property": "band gap", "method": {"name": "HSE06, without phonons or spin–orbit coupling", "program": "dft", "known_error": "In our tests on nine magnetic oxides of copper, HSE06's gap was always wider than the measured one, by 1.4 eV on average."}, "notes": ["The least direct gap is taken within one spin.", "Excitations within a partly filled d shell can absorb light far below this gap.", "Coordinates of k are in the reciprocal axes of the conventional cell.", "The remaining notes are on the crystal's structure and ground state.", "r²SCAN+rVV10 can choose the wrong magnetic order, or give one to a crystal that really has none."], "caution": "The crystal's structure or ground state is in some doubt; see the notes after the results.", "structure": {"cell": {"a": 5.476, "b": 7.681, "c": 12.61, "alpha": 75.69, "beta": 86.37, "gamma": 70.91}, "sites": [["N", "2i", 0.1051, 0.7937, 0.921], ["N", "2i", 0.2547, 0.0944, 0.8984], ["H", "2i", 0.0339, 0.269, 0.0749], ["H", "2i", -0.0179, 0.982, 0.7706], ["H", "2i", 0.0653, 0.2001, 0.5988], ["H", "2i", 0.1662, 0.4979, 0.1614], ["H", "2i", 0.3676, 0.1687, 0.5344], ["H", "2i", 0.2663, 0.6904, 0.9583], ["H", "2i", 0.2401, 0.7742, 0.7605], ["H", "2i", 0.1871, 0.0196, 0.5273], ["H", "2i", 0.3827, 0.2637, 0.3283], ["H", "2i", 0.3337, 0.6256, 0.5036], ["H", "2i", 0.3791, 0.0668, 0.7373], ["H", "2i", 0.4449, 0.6042, 0.3269], ["H", "2i", 0.4566, 0.125, 0.1551], ["Cu", "1a", 0, 0, 0], ["C", "2i", 0.0395, 0.303, 0.4242], ["C", "2i", 0.056, 0.4687, 0.2343], ["C", "2i", 0.1717, 0.1658, 0.5265], ["C", "2i", 0.1768, 0.3381, 0.3283], ["C", "2i", 0.1628, 0.8798, 0.8088], ["C", "2i", 0.2088, 0.4358, 0.7653], ["C", "2i", 0.2246, 0.5997, 0.5773], ["C", "2i", 0.3542, 0.98, 0.8178], ["C", "2i", 0.3491, 0.4699, 0.6712], ["O", "2i", 0.2914, 0.3523, 0.9758], ["O", "2i", 0.361, 0.789, 0.1419], ["S", "2i", 0.3652, 0.2627, 0.8842]], "relaxed_in": "r²SCAN+rVV10", "starting_structure": "a measured one from the Crystallography Open Database"}, "values": {"band_gap_eV": 3.83, "gap_type": "between opposite spins", "valence_top_at": "zone-boundary point k = (0.5, 0.5, 0)", "conduction_bottom_at": "zone-boundary point k = (0.5, 0, 0)", "least_direct_gap_eV": 3.92, "least_direct_gap_at": "zone-boundary point k = (0.5, 0, 0)", "sizes_of_the_largest_moments_within_atomic_spheres_μB": {"Cu": 0.71}}, "ground_state": {"method": "r²SCAN+rVV10", "program": "dft", "energy_above_hull_meV_per_atom": 198, "band_gap_eV": 1.78, "magnetic_order": "ferromagnetic", "kind_of_order_is_decided_in_this_method": false}, "notes_on_the_results": {"notes": ["The valence top is in the majority spin, and the conduction bottom in the other.", "The remaining notes are on the crystal's structure and ground state.", "Its volume ends 8% smaller than in the measured structure from which it began. The calculation leaves out thermal and zero-point expansion.", "The magnetic order is undecided, since the lowest states are too close to rank with confidence."]}, "run_times": {"this_property": ["HSE06 single point with band energies (55 atoms, 18 k-points, bands at 7 k-points, spin-polarised): 56 s on 16 vCPUs (AMD EPYC)."]}}